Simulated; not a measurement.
{"formula": "NbN", "space_group": "I4_1md", "property": "piezoelectric response", "method": {"name": "r²SCAN, from the Berry phases and stresses of strained cells, the Born charges and the vibrations at Γ, at 0 K", "program": "dft", "known_error": "In our tests of r²SCAN on three crystals like wurtzite, d₃₃ was 2 to 20% from the measured one, and a soft crystal's coefficients, or those whose electrons' and atoms' parts largely cancel, can be much further off."}, "notes": ["The coefficients are the independent ones of one domain, in Voigt's notation, with x along a and y in the plane of a and b. e is for a held strain, and d for a free crystal. Both change sign in the inverted crystal."], "caution": "The crystal's structure or ground state is in some doubt; see the notes after the results.", "structure": {"cell": {"a": 2.904, "c": 10.308}, "sites": [["Nb", "4a", 0, 0, 0], ["N", "4a", 0, 0, 0.4184]], "relaxed_in": "r²SCAN", "starting_structure": "a calculated one from the Alexandria database"}, "values": {"largest_longitudinal_e_C_per_m2": 1.67, "largest_longitudinal_d_pC_per_N": 3.2, "largest_shear_d_pC_per_N": 3.4, "size_of_hydrostatic_d_pC_per_N": 0.6, "largest_longitudinal_g_mV_m_per_N": 16.2, "largest_thickness_coupling_k2_percent": 2.2, "largest_shear_thickness_coupling_k2_percent": 1.5, "largest_clamped_film_e31f_C_per_m2": 1.07, "largest_harvesting_figure_GPa": 5.9, "e_C_per_m2": {"e15": -0.07, "e31": 0.69, "e33": -1.67}, "d_pC_per_N": {"d15": -0.3, "d31": 1.3, "d33": -3.2}, "elastic_constants_GPa": {"C11": 727, "C12": 152, "C13": 147, "C33": 646, "C44": 221, "C66": 238}}, "ground_state": {"method": "r²SCAN", "program": "dft", "energy_above_hull_meV_per_atom": 40, "magnetic_order": "none"}, "notes_on_the_results": {"notes": ["The longitudinal e is largest in size along c, at −1.67 C/m². Of that, −1.61 comes from the electrons with the atoms held, and −0.06 from the atoms' shifts, which follow the vibration at 529 cm⁻¹ (87% N and 13% Nb, by kinetic energy).", "A plate's most nearly longitudinal thickness vibration has a coupling k² of up to 2.2%, with the plate's normal along c. Along it, the static permittivity with the cell held is 21.4, and the stiffness against stretching is 646 GPa. A shear thickness vibration's k² is up to 1.5%, with the normal along (x, y, z) = (0.42, 0.42, 0.81). Its motion is along (x, y, z) = (0.58, 0.58, −0.57), with an e of 0.88 C/m² in size and a stiffness at zero field of 254 GPa. The static permittivity along that normal is 23.3.", "In a film that its substrate holds in the plane, the transverse coefficient e₃₁,f, which is the charge on its faces for a stretch in the plane, is up to 1.07 C/m² in size, with the film's normal along c. With that normal, e₃₁,f is +1.07 C/m² for any stretch in the plane. Of the +1.07, +1.14 comes from the electrons with the atoms held, and −0.07 from the atoms' shifts, which follow the vibration at 529 cm⁻¹ (87% N and 13% Nb, by kinetic energy). The harvesting figure e₃₁,f²/ε is up to 5.9 GPa, with the normal along c, where the film's relative permittivity is 21.9.", "In size, the largest longitudinal d is 3.2 pC/N, along c. The largest voltage coefficient g of a plate with electrodes on its faces, which is d over the free crystal's permittivity, both along its normal, is 16.2 mV m/N, along c. The largest shear coefficient of any cut is 3.4 pC/N in size, with the field along any direction 36° from c, and the shear in a plane that contains the field. The hydrostatic coefficient, which is the polarisation that an equal pressure on all sides gives, is 0.6 pC/N in size. For a field along the polar axis, in whichever sense gives the larger result, the least of the three principal strain coefficients is −1.3 pC/N.", "The remaining notes are on the crystal's structure and ground state.", "The crystal lies 40 meV per atom above another structure of this formula, one built by analogy with a form of TaN, in space group P-62m.", "Another structure of this formula, one from the Materials Project in space group P-6m2, lies 34 meV per atom below the crystal.", "At its size, the gap in r²SCAN is typically 20 to 40% too narrow, by our tests, and can be under half the real one."]}, "run_times": {"this_property": ["r²SCAN DFPT Γ-point phonons, permittivity and Born charges with their ground state (4 atoms, 512 k-points, 4,096-point k-mesh for the density and further k-points of its own for the field's response): 2.2 min on 4 vCPUs (Intel Xeon).", "r²SCAN single point with Berry-phase polarisation, 3 runs (4 atoms, 16×16×16 k-mesh): 30 to 48 s each on 4 vCPUs (Intel Xeon), summing to 1.9 min.", "r²SCAN single point with Berry-phase polarisation, 2 runs (4 atoms, 16×16×16 k-mesh): 13 to 20 s each on 16 vCPUs (Intel Xeon).", "Together these used 25 vCPU-minutes."]}}